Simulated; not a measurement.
{"formula": "MgZn12", "space_group": "I4/mmm", "property": "electric field gradients and quadrupole couplings", "method": {"name": "r²SCAN", "program": "dft", "known_error": "In our tests on 74 crystals, 83 quadrupole couplings of various elements lay typically 10% from the measured ones, and within 25% four times in five, though small ones can be far off."}, "notes": ["The gradients are for atoms at rest. Vzz is the tensor's principal value of largest size. A coupling is the size of eQVzz/h, for the isotope's tabulated quadrupole moment Q (Stone, IAEA, INDC(NDS)-0833, 2021). A site's number counts its element's sites in the structure's order."], "caution": "Some of these results are doubtful; see the notes after them.", "values": {"sites": {"Mg": {"Vzz_1e21_V_per_m2": 0.01}, "Zn1": {"Vzz_1e21_V_per_m2": 1.31, "asymmetry": 0.77, "Vzz_axis": "at 73° to its shortest bond (to Zn)", "isotope": "67Zn", "quadrupole_coupling_size_MHz": 3.87, "highest_NQR_line_MHz": 1.06}, "Zn2": {"Vzz_1e21_V_per_m2": 2.08, "asymmetry": 0.64, "Vzz_axis": "along c", "isotope": "67Zn", "quadrupole_coupling_size_MHz": 6.13, "highest_NQR_line_MHz": 1.72}, "Zn3": {"Vzz_1e21_V_per_m2": 1.98, "asymmetry": 0.92, "Vzz_axis": "at right angles to c", "isotope": "67Zn", "quadrupole_coupling_size_MHz": 5.84, "highest_NQR_line_MHz": 1.56}}}, "structure": {"cell": {"a": 8.734, "c": 5.109}, "sites": [["Mg", "2a", 0, 0, 0], ["Zn", "8f", 0.25, 0.25, 0.25], ["Zn", "8i", 0.3519, 0, 0], ["Zn", "8j", 0.2829, 0.5, 0]], "relaxed_in": "r²SCAN", "starting_structure": "a calculated one from the Alexandria database"}, "ground_state": {"method": "r²SCAN", "program": "dft", "energy_above_hull_meV_per_atom": 36, "magnetic_order": "none"}, "notes_on_the_results": {"notes": ["At Zn1, a coarser mesh of k-points changes the gradient by 10%.", "At Mg, a coarser mesh of k-points may change the gradient by up to a quarter, or by 0.04 × 10²¹ V/m² where it is small.", "At Mg the asymmetry comes out as 0.00, and 25Mg's coupling and highest NQR line as 0.054 and 0.016 MHz. Only Vzz is given as a value, and it shows only that the gradient is near zero, since in a metal so small a one may be mostly the k-mesh's noise.", "Where the asymmetry is near 1, Vzz's sign and axis say little."]}, "run_times": {"this_property": ["r²SCAN single point with electric field gradients (13 atoms, 1,215 k-points): 16 s on 16 vCPUs (AMD EPYC).", "r²SCAN single point with electric field gradients (13 atoms, 500 k-points): 25 s on 4 vCPUs (AMD EPYC).", "Together these used 5.9 vCPU-minutes."]}}